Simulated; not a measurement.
{"formula": "CsAlSnF6", "space_group": "Cm", "property": "refractive index and optical absorption", "method": {"name": "r²SCAN by independent particles, moved to HSE06's gap, without excitons, local fields, phonons or spin–orbit coupling", "program": "dft", "known_error": "In our tests on 54 crystals with direct gaps over 1.2 eV, it missed the refractive index measured below the gap by 3% on average, while Abbe numbers were about a quarter too high, and absorption near the edge was often only half the measured."}, "notes": ["The onsets rest on HSE06's gap, which is too narrow in such halides, and leave out excitons, which lower a real edge and so take back part of that error. In our tests on five, that gap lay from 1.5 eV under the measured edge of absorption to 0.3 above it.", "Coordinates of k are in the reciprocal axes of the conventional cell.", "The remaining notes are on the crystal's structure and ground state.", "The gap of a halide in r²SCAN is typically 25 to 35% too narrow, by our tests."], "caution": "Some of these results are doubtful; see the notes after them.", "values": {"refractive_index_at_long_wavelengths": 1.55, "electronic_permittivity": 2.42, "refractive_index_at_589_nm": 1.57, "refractive_index_at_589_nm_by_polarisation": {"at 16° from c": 1.56, "along b": 1.58, "at 16° from a": 1.59}, "birefringence_at_long_wavelengths": 0.027, "birefringence_at_589_nm": 0.027, "abbe_number": 40, "onset_of_direct_absorption_at_1_per_μm_eV": 6.29, "onset_above_band_gap_eV": 0.57, "onset_of_direct_absorption_at_10_per_μm_eV": 6.34, "direct_absorption_at_589_nm_per_μm": 0, "efficiency_of_an_ideal_solar_cell_0.5_μm_thick_by_direct_absorption_percent": 0.0}, "structure": {"cell": {"a": 9.471, "b": 5.707, "c": 5.865, "beta": 90.2}, "sites": [["Cs", "2a", 0, 0, 0], ["Al", "2a", 0.3453, 0, 0.4211], ["Sn", "2a", 0.6579, 0, 0.5085], ["F", "2a", 0.2142, 0, 0.6292], ["F", "2a", 0.5026, 0, 0.223], ["F", "4b", 0.2567, 0.229, 0.2598], ["F", "4b", 0.4526, 0.219, 0.5662]], "relaxed_in": "r²SCAN", "starting_structure": "a calculated one from the Alexandria database"}, "ground_state": {"method": "r²SCAN", "program": "dft", "energy_above_hull_meV_per_atom": 28, "magnetic_order": "none"}, "notes_on_the_results": {"notes": ["Every transition is moved up by 0.76 eV, which makes the least direct gap 6.29 eV, as in HSE06. The band gap in HSE06 is 5.72 eV, and without phonons nothing is absorbed between the two.", "The transition across r²SCAN's least direct gap, at the zone-boundary point k = (0.5, 0.5, 0), is allowed: its Kane energy 2|p|²/m is 3.66 eV, as a mean over polarisations.", "The polarisations' onsets lie close together: their spread, from where one reaches 1 per μm to where all do, is 0.07 eV.", "Up to 13 eV, the mean ε₂, smoothed by 0.1 eV, has peaks of 4.8 at 6.7 eV and 1.4 at 9.7 eV.", "Spin–orbit coupling, which is left out, narrows the least direct gap by 0.06 eV, and may move the onsets by as much.", "The remaining notes are on the crystal's structure and ground state.", "The crystal's relaxation began in space group P1 with 9 atoms in the primitive cell, and ended within 0.03 Å of the higher symmetry of space group Cm.", "Another structure of this formula, one built by analogy with a form of CsCuAlF₆, in space group Cc, lies 28 meV per atom below the crystal."]}, "run_times": {"this_property": ["HSE06 single point with band energies (9 atoms, 48 k-points, bands at 6 k-points): 25 s on 16 vCPUs (Intel Xeon).", "r²SCAN single point with independent-particle optics (9 atoms, 120 k-points, 60-point k-mesh for the optics, 69 bands, k·p interpolation between the k-points): 84 s on 4 vCPUs (Intel Xeon).", "r²SCAN single point with independent-particle optics (9 atoms, 120 k-points, 1 k-point for the optics, 22 empty bands): 42 s on 4 vCPUs (Intel Xeon).", "Together these used 15 vCPU-minutes."]}}